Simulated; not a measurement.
{"formula": "TlThCl5", "space_group": "Immm", "property": "electric field gradients and quadrupole couplings", "method": {"name": "r²SCAN+rVV10", "program": "dft", "known_error": "In our tests on 74 crystals, 83 quadrupole couplings of various elements lay typically 10% from the measured ones, and within 25% four times in five, though small ones can be far off."}, "notes": ["The gradients are for atoms at rest. Vzz is the tensor's principal value of largest size. A coupling is the size of eQVzz/h, for the isotope's tabulated quadrupole moment Q (Stone, IAEA, INDC(NDS)-0833, 2021). A site's number counts its element's sites in the structure's order.", "Spin–orbit coupling is left out, which can move the gradients at and beside Tl and Th. In our tests it moved some heavy elements' by next to nothing, and Bi's in Bi₂Se₃ by over half.", "We haven't compared a gradient at Tl and Th with measurement, so the known error doesn't cover it.", "The remaining notes are on the crystal's structure and ground state.", "Without spin–orbit coupling, the gap in r²SCAN+rVV10 of a halide of Tl or Pb is typically about 10% too narrow.", "With spin–orbit coupling a gap in r²SCAN+rVV10 is usually too narrow, so it needn't be nearer the real one than the gap without."], "structure": {"cell": {"a": 5.532, "b": 8.813, "c": 11.481}, "sites": [["Tl", "2a", 0, 0, 0], ["Th", "2c", 0.5, 0.5, 0], ["Cl", "2d", 0.5, 0, 0.5], ["Cl", "4h", 0, 0.3018, 0.5], ["Cl", "4i", 0, 0, 0.2708]], "relaxed_in": "r²SCAN+rVV10", "starting_structure": "a calculated one from the Alexandria database"}, "values": {"sites": {"Tl": {"Vzz_1e21_V_per_m2": 8.29, "asymmetry": 0.32}, "Th": {"Vzz_1e21_V_per_m2": 33.1, "asymmetry": 0.16, "isotope": "229Th", "quadrupole_coupling_size_MHz": 2487, "highest_NQR_line_MHz": 742}, "Cl1": {"Vzz_1e21_V_per_m2": 7.34, "asymmetry": 0.28, "Vzz_axis": "along a (towards a neighbouring Th)", "isotope": "35Cl", "quadrupole_coupling_size_MHz": 14.5, "highest_NQR_line_MHz": 7.35}, "Cl2": {"Vzz_1e21_V_per_m2": -3.99, "asymmetry": 0.06, "Vzz_axis": "along c", "isotope": "35Cl", "quadrupole_coupling_size_MHz": 7.89, "highest_NQR_line_MHz": 3.95}, "Cl3": {"Vzz_1e21_V_per_m2": 4.06, "asymmetry": 0.38, "Vzz_axis": "along c (towards a neighbouring Th)", "isotope": "35Cl", "quadrupole_coupling_size_MHz": 8.01, "highest_NQR_line_MHz": 4.1}}}, "ground_state": {"method": "r²SCAN+rVV10", "program": "dft", "energy_above_hull_meV_per_atom": 151, "magnetic_order": "none"}, "notes_on_the_results": {"notes": ["By Löwdin's projections, Cl1's p orbital along the axis of Vzz holds 1.68 electrons, and the two across it 1.86 each on average; Cl2's p orbital along the axis of Vzz holds 1.87 electrons, and the two across it 1.76 each on average; Cl3's p orbital along the axis of Vzz holds 1.71 electrons, and the two across it 1.85 each on average. These counts move charge from anions to cations, so they compare only between sites with like neighbours, and to about 0.03 electron. In our tests an imbalance of under 0.2 electron followed the gradient poorly."]}, "run_times": {"this_property": ["r²SCAN+rVV10 single point with electric field gradients (7 atoms, 192 k-points): 19 s on 4 vCPUs (Intel Xeon).", "r²SCAN+rVV10 single point (7 atoms, 192 k-points): 29 s on 4 vCPUs (Intel Xeon).", "Together these used 3.2 vCPU-minutes."]}}